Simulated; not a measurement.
{"material": "amorphous Sn₅₈In₃₁Ge₁₁ oxide", "family": "amorphous oxide semiconductors", "design": {"base": "Sn", "second": "In", "second_percent": 31, "third": "Ge", "third_percent": 11, "fourth": null, "fourth_percent": 0}, "nominal_atomic_percent": {"Ge": 3.87, "In": 10.9, "O": 64.85, "Sn": 20.39}, "method": "One cell of this glass, which learned potentials quenched from the melt and DFT then relaxed. One cell's values scatter about the glass's. Springs kept the hot anions from pairing. So fast a quench leaves more disorder than a real glass has, and the composition may really crystallise or unmix. VASP then calculated the cells in r²SCAN+rVV10 at one k-point, without spin. A cell counts as relaxed if no force is over 0.15 eV/Å. A learned potential proposes how the ions follow a strain or a field, and directions in which it slides are pinned. That can leave one cell's modulus a fifth too high. The moduli are Voigt's averages, an upper bound. Neighbours are counted within 1.32 times the cation's usual distance to its three nearest anions, and their means are over the cations. The mean bond length averages each kind of bond's median. The formation energy is from the elements' crystals and molecules, whose runs had their own cutoff and k-meshes, with no correction. The electrons' responses are plain r²SCAN's. ε∞ is from our DFT code, by perturbation theory on a 3×3×3 mesh, with the cells as VASP had relaxed them. The ions' part of κ is VASP's, with Born charges from a finite field at one k-point. The spectrum is VASP's, of independent electrons on a 3×3×3 mesh, with the empty bands raised by HSE06's shift. Tauc's line is fitted where α is 30,000 to 200,000 per cm, and no gap is given where it ends well below the cells' lowest transitions. The index is at 633 nm, from our DFT code's ε∞, with that spectrum's dispersion.", "check_against_measurements": {"summary": "Against measurements on dense films and bulk glasses of oxides and oxynitrides, this method's mean error, and its root-mean-square error in a change, were: density 1% low and 5% (45 cases); Young's modulus 18% low and 21% (29 cases); index 1% high and 3% (34 cases); dielectric constant κ 3% low and 37% (76 cases); Tauc gap 13% low and 23% (31 cases, and 1 with no value). Over amorphous materials of all sorts, they were 1% high and 2% for 50 bond lengths, and 1% high and 13% for 53 coordination numbers. No formation energy or thermal conductivity was compared. Those cases had ε∞ from VASP's finite field at one k-point, so the index and κ with our DFT code's ε∞ haven't been compared with measurements.", "properties": {"density": {"bar": "met", "least_change_taken_as_resolved": "12%"}, "Young's modulus": {"bar": "missed, with an error in a change of 21% (23% among films), against a bar of 11% and 64% for predicting no change", "least_change_taken_as_resolved": "26%"}, "refractive index": {"bar": "missed, with an error in a change of 4.1% among films, against a bar of 3.5% and 19% for predicting no change", "least_change_taken_as_resolved": "7%"}, "dielectric constant κ": {"bar": "missed, with an error in a change of 37% (45% among films), against a bar of 15% and 90% for predicting no change", "least_change_taken_as_resolved": "57%"}, "mean bond length": {"bar": "missed, with an error in a change of 2.7% among films, against a bar of 2% and 22% for predicting no change", "least_change_taken_as_resolved": "4%"}, "mean coordination number": {"bar": "missed, with an error in a change of 13% (15% among films), against a bar of 10% and 69% for predicting no change", "least_change_taken_as_resolved": "17%"}}}, "atoms_in_the_cell": {"Ge": 4, "In": 12, "O": 66, "Sn": 20}, "density_g_per_cm3": 6.341, "youngs_modulus_gpa": 94.957, "mean_coordination": 5.611, "mean_bond_length_angstrom": 2.071, "formation_energy_ev_per_atom": -1.742, "static_dielectric_constant": 14.179, "refractive_index": 2.093, "bulk_modulus_gpa": 84.514, "shear_modulus_gpa": 36.167, "electronic_dielectric_constant": 4.162, "hse06_gap_between_levels_at_gamma_ev": 2.365, "failures": [], "structure_from_the_learned_potential": {"cubic_cell_side_angstrom": 11.019, "positions_angstrom": {"Ge": [[6.933, 4.647, 10.607], [6.82, 5.668, 7.272], [5.534, 1.508, 1.562], [0.747, 4.217, 9.866]], "In": [[8.982, 10.351, 1.887], [9.929, 4.274, 5.757], [4.102, 9.696, 9.579], [8.887, 0.994, 6.636], [3.609, 5.916, 10.549], [3.297, 4.81, 5.696], [5.531, 5.138, 2.404], [4.074, 1.34, 6.942], [3.05, 2.898, 3.236], [6.526, 0.09, 4.374], [9.26, 2.079, 10.405], [2.975, 7.2, 3.237]], "O": [[2.174, 10.16, 5.902], [4.986, 7.204, 2.908], [7.148, 9.89, 2.765], [7.286, 6.668, 2.054], [10.504, 0.248, 3.034], [5.334, 5.127, 0.271], [10.905, 0.304, 5.978], [8.357, 6.661, 8.033], [8.11, 5.992, 10.588], [5.478, 5.141, 6.154], [9.473, 8.444, 2.519], [1.006, 6.681, 3.539], [4.036, 8.817, 7.604], [10.997, 5.029, 8.488], [6.986, 1.464, 2.645], [6.136, 1.161, 10.998], [0.104, 7.282, 0.777], [2.292, 7.152, 9.539], [0.784, 10.447, 0.249], [3.651, 4.958, 3.657], [1.907, 1.507, 1.881], [9.54, 2.346, 1.48], [8.17, 7.567, 4.795], [7.271, 4.002, 1.241], [3.267, 7.439, 5.416], [10.53, 8.25, 9.475], [3.041, 9.005, 0.358], [7.869, 4.39, 6.558], [6.808, 4.178, 3.856], [7.394, 9.272, 8.542], [8.214, 0.9, 8.657], [7.576, 3.195, 9.755], [9.796, 5.774, 2.633], [1.518, 1.53, 4.374], [6.257, 5.435, 8.975], [1.007, 7.697, 7.177], [9.713, 3.02, 4.03], [5.061, 0.19, 8.45], [5.92, 8.952, 4.993], [5.634, 2.64, 7.568], [4.16, 2.815, 5.296], [1.853, 9.786, 8.811], [7.355, 1.807, 5.35], [9.069, 0.073, 11.003], [6.25, 7.366, 7.172], [4.522, 0.216, 2.149], [10.627, 10.953, 8.57], [10.213, 6.246, 5.886], [4.715, 2.996, 1.999], [2.428, 4.21, 10.156], [1.178, 3.839, 2.748], [3.151, 0.572, 10.477], [7.984, 10.395, 5.763], [2.609, 6.204, 1.366], [5.104, 7.851, 10.062], [10.131, 2.614, 6.96], [8.231, 8.519, 10.907], [0.244, 2.401, 9.802], [9.632, 8.808, 7.267], [2.141, 1.511, 7.754], [2.317, 9.602, 3.027], [4.64, 0.139, 5.345], [10.971, 8.958, 4.975], [10.824, 4.626, 0.264], [1.246, 3.948, 5.741], [3.161, 5.338, 7.637]], "Sn": [[2.707, 10.761, 1.334], [6.372, 1.573, 9.087], [0.929, 2.085, 6.278], [6.223, 3.383, 5.654], [2.874, 7.22, 7.588], [0.963, 10.481, 4.219], [9.047, 7.007, 1.099], [0.504, 9.66, 7.094], [4.04, 9.28, 5.657], [0.729, 5.57, 1.813], [10.343, 6.835, 7.911], [7.701, 8.601, 6.527], [6.753, 8.023, 3.362], [8.147, 3.155, 2.767], [10.182, 7.33, 4.129], [1.197, 8.511, 10.589], [1.345, 0.634, 9.587], [6.957, 7.486, 9.52], [0.139, 2.15, 2.691], [9.123, 9.813, 9.445]]}}, "structure_relaxed_by_dft": {"cubic_cell_side_angstrom": 11.011, "positions_angstrom": {"Ge": [[6.922, 4.644, 10.586], [6.815, 5.67, 7.266], [5.545, 1.524, 1.561], [0.756, 4.191, 9.839]], "In": [[8.984, 10.344, 1.878], [9.936, 4.275, 5.787], [4.111, 9.69, 9.573], [8.873, 1.004, 6.614], [3.6, 5.876, 10.513], [3.304, 4.811, 5.71], [5.503, 5.124, 2.396], [4.07, 1.35, 6.943], [3.05, 2.891, 3.253], [6.504, 0.102, 4.348], [9.264, 2.102, 10.411], [2.967, 7.167, 3.229]], "O": [[2.168, 10.168, 5.912], [4.972, 7.196, 2.896], [7.147, 9.88, 2.751], [7.277, 6.668, 2.042], [10.498, 0.244, 3.04], [5.322, 5.119, 0.27], [10.885, 0.308, 5.973], [8.347, 6.657, 8.036], [8.113, 5.985, 10.577], [5.467, 5.146, 6.144], [9.499, 8.437, 2.504], [0.991, 6.688, 3.513], [4.038, 8.828, 7.588], [10.986, 5.033, 8.48], [7.002, 1.479, 2.639], [6.112, 1.152, 10.978], [0.095, 7.232, 0.74], [2.286, 7.139, 9.534], [0.779, 10.433, 0.264], [3.636, 4.957, 3.665], [1.906, 1.502, 1.887], [9.545, 2.348, 1.49], [8.161, 7.573, 4.781], [7.27, 3.977, 1.222], [3.244, 7.434, 5.412], [10.522, 8.258, 9.467], [3.044, 8.991, 0.381], [7.868, 4.393, 6.547], [6.796, 4.186, 3.845], [7.383, 9.27, 8.541], [8.211, 0.884, 8.638], [7.576, 3.191, 9.73], [9.768, 5.735, 2.625], [1.515, 1.541, 4.386], [6.237, 5.432, 8.966], [1.006, 7.695, 7.182], [9.719, 3.018, 4.05], [5.061, 0.195, 8.443], [5.892, 8.941, 4.974], [5.64, 2.645, 7.561], [4.158, 2.811, 5.286], [1.866, 9.769, 8.822], [7.349, 1.814, 5.329], [9.059, 0.094, 10.996], [6.238, 7.37, 7.148], [4.527, 0.237, 2.181], [10.635, 10.943, 8.564], [10.198, 6.253, 5.889], [4.703, 3.006, 1.997], [2.447, 4.158, 10.112], [1.177, 3.835, 2.759], [3.161, 0.58, 10.487], [7.951, 10.398, 5.752], [2.602, 6.169, 1.346], [5.103, 7.852, 10.057], [10.122, 2.615, 6.986], [8.233, 8.526, 10.907], [0.252, 2.383, 9.781], [9.618, 8.805, 7.251], [2.139, 1.501, 7.765], [2.341, 9.613, 3.054], [4.635, 0.149, 5.347], [10.973, 8.949, 4.969], [10.828, 4.57, 0.262], [1.256, 3.954, 5.781], [3.185, 5.343, 7.66]], "Sn": [[2.721, 10.753, 1.347], [6.379, 1.568, 9.072], [0.924, 2.081, 6.295], [6.222, 3.389, 5.645], [2.878, 7.225, 7.583], [0.962, 10.481, 4.226], [9.04, 6.997, 1.096], [0.497, 9.655, 7.09], [4.02, 9.281, 5.638], [0.722, 5.545, 1.807], [10.331, 6.841, 7.909], [7.687, 8.606, 6.516], [6.731, 8.019, 3.351], [8.163, 3.189, 2.769], [10.168, 7.325, 4.128], [1.203, 8.499, 10.591], [1.351, 0.62, 9.591], [6.958, 7.489, 9.523], [0.139, 2.148, 2.705], [9.113, 9.827, 9.435]]}}, "run_times": ["r²SCAN response to a field in our DFT code, 4 runs (97 to 102 atoms): 27 to 30 s each on one H100."]}